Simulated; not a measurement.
{"formula": "Pt3Si", "space_group": "C2/m", "property": "vacancy", "of": {"defect": "Pt vacancy", "site": ["Pt", "4g", 0, 0.1827, 0], "charge": 0}, "method": {"name": "r²SCAN supercell, relaxed in a fixed cell", "program": "dft", "known_error": "In 25 pure metals the vacancy's energy was 0.3 eV from the measured one on average and up to 1.1 eV off; no alloy or metallic compound was checked, and of magnetic compounds only two oxides, whose O vacancies were 0.3 and 0.9 eV too high."}, "notes": ["It is in a supercell of 48 atoms that repeats every 9.5 Å.", "An element's sites are numbered in the order in which the structure lists them.", "The values leave out spin–orbit coupling."], "caution": "Some of these results are doubtful; see the notes after them.", "values": {"formation_energy_with_its_atom_put_in_its_element_eV": 1.15, "the_same_with_no_atom_moved_eV": 1.4, "element_as": "fcc Pt (space group Fm-3m)", "change_of_net_moment_muB": 0.0}, "structure": {"cell": {"a": 7.685, "b": 7.859, "c": 5.39, "beta": 132.98}, "sites": [["Pt", "4g", 0, 0.1827, 0], ["Pt", "4h", 0, 0.2741, 0.5], ["Pt", "4i", 0.2848, 0, 0.6418], ["Si", "4i", 0.2879, 0, 0.0794]], "relaxed_in": "r²SCAN", "starting_structure": "a calculated one from the Materials Project"}, "ground_state": {"method": "r²SCAN", "program": "dft", "energy_above_hull_meV_per_atom": 72, "magnetic_order": "none"}, "notes_on_the_results": {"notes": ["Of the sites that DFT relaxed, the cheapest is Pt1.", "Relaxing moves the nearest atoms: 2 Si by 0.07 Å inwards; 7 Pt by up to 0.15 Å inwards.", "A learned potential (PET-OMat) gave DFT its first guesses, and found no other low minimum by pushing the atoms around this vacancy. Also relaxed: Pt3, 0.06 eV higher (its largest move is Si's 0.49 Å and its shortest new contact is Pt–Si at 2.54 Å); Pt2, 0.28 eV higher (its largest move is Pt's 0.15 Å). Part of that comparison is only on the relaxation's coarser k-points.", "The crystal lies above a mixture that has elemental Pt, so Pt's chemical potential in it may be above the element's, which would raise the energy by as much."]}, "run_times": {"this_property": ["The learned potential PET-OMat, relaxations of a supercell with a vacancy (47 atoms, 3 defect positions): 30 s on 16 vCPUs (Intel Xeon).", "r²SCAN relaxation in a fixed cell, 5 runs (3×3×3 k-mesh): from 65 s (48 atoms, 4 steps) to 1.7 min (47 atoms, 7 steps) on 16 vCPUs (AMD EPYC), summing to 7.2 min.", "r²SCAN single point, 14 runs: from 18 s (8 atoms, 1,296 k-points) to 5.0 min (47 atoms, 216 k-points) on 16 vCPUs (AMD EPYC), summing to 26 min.", "r²SCAN single point (8 atoms, 162 k-points): 13 s on 4 vCPUs (AMD EPYC).", "Together these used 8.9 vCPU-hours.", "Its runs, timed or not, include those on the perfect crystal, but not any shared ones behind its element's energy."]}}